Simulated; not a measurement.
{"molecule": "Si(NMe2)2(OiPr)", "what": "The cross section and rate for the ionisation of bis(dimethylamido)(isopropoxo)silicon by electrons, with its polarisability, in the gas", "formula": "C7H19N2OSi", "ligands": {"NMe2": "dimethylamido", "OiPr": "isopropoxo"}, "about": "Each species is calculated as one molecule in vacuum, in its lowest form found. Molecules are chosen to fill series, and some have never been made.", "series": ["The ions of Si(OiPr)X2, in the gas", "The ions of Si(NMe2)2X, in the gas"], "method": {"structure": "The lowest form found of the neutral, a doublet, from starts that the learned potential OrbMol-v2 proposed. It was relaxed in ωB97X-D3(BJ), in PySCF.", "cross_section": "The binary-encounter-Bethe (BEB) model of Kim and Rudd (Phys. Rev. A 50, 3954), a formula with no fitted constant, on the binding and kinetic energies of Hartree–Fock orbitals from PySCF 2.15.1. Those are in def2-TZVP. The level with the largest share (95%) of the orbital that ωB97X-D3(BJ)'s ion lacks is moved to ωB97M-V's vertical ionisation energy, as is any that lies above that, and the others keep Hartree–Fock's energies, which are often too deep. The rates depend strongly on those levels, so they're rougher than the peak. It's the total over all the ions that a collision gives, but leaves out excitation followed by autoionisation. Orbitals of like energies are listed together. Atoms beyond Ne have that basis uncontracted, and SBKJC core potentials, after Huo and Kim (Chem. Phys. Lett. 319, 576). Ionisation from those cores is left out.", "on_G₀W₀'s_levels": "The same sum, on ωB97X-D3(BJ)'s orbitals in that basis, with their binding energies from PySCF's G₀W₀ (density-fitted, by analytic continuation), and with no level moved. Each estimates a band of the photoelectron spectrum, without spin–orbit coupling, though beyond about 20 eV a real band often breaks up into satellites. Levels that DFT puts deeper than 40 eV only keep DFT's energies, and are marked so. A level's make-up is Löwdin's, in the free atoms' orbitals. Each spin has levels of its own, which only roughly stand for the ion's multiplets.", "dipole_and_polarisability": "ωB97M-V without its VV10 term, in PySCF, with all electrons in x2c-TZVPPall and diffuse functions. The polarisability is the electronic part alone, from the dipole in small static fields."}, "checks_against_measurements": ["On 13 measured peak cross sections of main-group molecules (etchants, CO2 and halides of Si, Ga, Ge and Sn), BEB on Hartree–Fock's levels is off by a mean of 1.54 Å² (20.6%), and it misses the limits that were set beforehand (20% in values, 50% in their differences, and 85% of those with the right sign). Its mean signed error is -9.8%, and its largest is 3.71 Å². Its differences between related molecules are 38% off, and 10 of the 11 that are clearly not zero have the right sign. On those 13, BEB on G₀W₀'s levels is off by 22.7%, and misses the limits too. On 7 more (alcohols, oxides of nitrogen and C2H2), which are too few to judge, the two are off by 12.5% and 20.6%, or 16.1% and 19.5% with a rough value for SiMe4.", "The rates, and the cross sections away from the peak, aren't checked.", "On 240 measured photoelectron bands up to 20 eV, of 50 small closed-shell molecules with no metal (matched in order), G₀W₀ is off by a mean of 0.24 eV (1.6%) and at most 1.0 eV, which passes the limit of 3% that was set beforehand. On 58 measured first bands of closed shells, many with heavy atoms, G₀W₀ is off by a mean of 0.15 eV (1.3%) and at most 0.5 eV, which passes the limit of 3% that was set beforehand. Radicals' aren't checked.", "On 16 measured polarisabilities (of hydrides, halides, three metallocenes and OsO4), ωB97M-V is off by a mean of 0.31 Å³ (3.6%), which passes the limit of 6% that was set beforehand, as do its trends. It had no case like this one, so this counts as unchecked."], "vertical_ionisation_energy_eV": {"ωB97M-V": 6.6, "PBE0-D3(BJ)": 6.7, "r²SCAN-D4": 6.64, "B2GP-PLYP-D3(BJ)": 6.6}, "Hartree–Fock_orbitals_[binding_eV,kinetic_eV,electrons]": [[8.1, 31.3, 1, "moved to the ionisation energy"], [9.5, 41.4, 2], [9.7, 42.5, 1], [10.3, 38.6, 1], [12.1, 46.9, 2], [12.3, 41.6, 2], [13.1, 37.9, 2], [13.8, 33.8, 7], [14.0, 34.7, 1], [14.3, 37.9, 2], [14.5, 27.6, 6], [14.9, 34.0, 2], [16.0, 34.3, 4], [16.4, 33.0, 3], [16.7, 30.2, 3], [16.8, 27.7, 2], [17.5, 29.8, 2], [17.9, 31.7, 2], [19.2, 34.1, 2], [21.6, 39.7, 2], [22.6, 38.9, 2], [23.4, 35.1, 2], [25.6, 36.3, 6], [28.2, 39.7, 2], [32.2, 46.8, 3], [32.7, 46.0, 1], [36.4, 67.2, 2], [305.9, 436.0, 14], [422.6, 601.8, 4], [558.7, 794.4, 2]], "BEB_cross_section_Å²": {"8 eV": 0.255, "10 eV": 0.678, "12 eV": 1.44, "15 eV": 3.33, "20 eV": 8.92, "30 eV": 17.8, "50 eV": 25.5, "70 eV": 27.4, "100 eV": 26.9, "200 eV": 21.5, "500 eV": 12.7, "1000 eV": 7.69}, "its_peak": {"eV": 77, "Å²": 27.5}, "BEB_rate_coefficient_for_Maxwellian_electrons_m³_per_s": {"kT = 2 eV": {"value": 9.9e-16, "with_the_methods'_highest_and_lowest_ionisation_energies": [9.5e-16, 1e-15]}, "kT = 3 eV": {"value": 5.9e-15, "with_the_methods'_highest_and_lowest_ionisation_energies": [5.8e-15, 5.9e-15]}, "kT = 5 eV": {"value": 3.5e-14, "with_the_methods'_highest_and_lowest_ionisation_energies": [3.4e-14, 3.5e-14]}, "kT = 10 eV": {"value": 1.8e-13, "with_the_methods'_highest_and_lowest_ionisation_energies": [1.8e-13, 1.8e-13]}}, "on_G₀W₀'s_levels": {"G₀W₀_levels_[binding_eV,kinetic_eV,electrons,make-up]": [[7.1, 32.3, 1, "33% Si 3p, 24% N 2p"], [8.6, 43.4, 3, "66% N 2p"], [9.2, 42.0, 1, "48% N 2p"], [10.7, 49.6, 2, "48% O 2p, 28% C 2p"], [11.1, 45.1, 2, "35% O 2p, 29% C 2p"], [12.2, 39.1, 2, "36% N 2p, 32% C 2p"], [12.9, 34.3, 5, "51% C 2p, 32% H 1s"], [13.1, 34.4, 3, "49% C 2p, 32% H 1s"], [13.2, 40.0, 2, "44% C 2p, 26% O 2p"], [13.8, 28.7, 7, "57% C 2p, 36% H 1s"], [13.9, 31.7, 1, "45% C 2p, 29% H 1s"], [14.8, 34.6, 4, "54% C 2p"], [15.3, 31.8, 5, "53% C 2p, 22% H 1s"], [15.5, 28.6, 3, "49% C 2p, 22% H 1s"], [16.1, 29.7, 2, "43% C 2p, 24% N 2p"], [16.4, 32.2, 2, "42% C 2p"], [17.4, 33.7, 2, "37% C 2p"], [19.4, 41.2, 2, "27% H 1s, 26% C 2s"], [20.2, 40.1, 2, "31% H 1s, 24% C 2s"], [20.7, 35.6, 1, "24% H 1s, 24% C 2s"], [20.9, 35.4, 1, "24% C 2s, 24% H 1s"], [22.6, 37.3, 5, "47% C 2s, 31% H 1s"], [22.9, 37.8, 1, "47% C 2s, 31% H 1s"], [24.5, 41.1, 2, "52% C 2s, 21% H 1s"], [27.5, 47.3, 4, "44% N 2s, 24% C 2s"], [30.6, 66.6, 2, "62% O 2s"], [279.9, 435.5, 14, "99% C 1s", "DFT's"], [391.6, 601.4, 4, "100% N 1s", "DFT's"], [522.4, 793.8, 2, "100% O 1s", "DFT's"]], "BEB_cross_section_Å²": {"8 eV": 0.138, "10 eV": 0.83, "12 eV": 1.87, "15 eV": 4.65, "20 eV": 11.5, "30 eV": 21.5, "50 eV": 29.6, "70 eV": 31.3, "100 eV": 30.4, "200 eV": 24.0, "500 eV": 14.1, "1000 eV": 8.5}, "its_peak": {"eV": 74, "Å²": 31.3}, "BEB_rate_coefficient_for_Maxwellian_electrons_m³_per_s": {"kT = 2 eV": 1.2e-15, "kT = 3 eV": 7.5e-15, "kT = 5 eV": 4.4e-14, "kT = 10 eV": 2.2e-13}, "agreement": "Its first level, at 7.08 eV, is 7% above ωB97M-V's vertical ionisation energy. Its peak is 14% above that on Hartree–Fock's levels, and its rate at kT = 3 eV is 26% above theirs."}, "in_ωB97M-V": {"dipole_moment_D": 0.83, "mean_polarisability_Å³": 21.2}, "atoms_in_ωB97X-D3(BJ)_Å": "Si 0.000 0.000 0.000; C 0.193 2.756 0.443; N 0.823 1.449 0.425; C 2.273 1.504 0.440; H 0.494 3.370 -0.427; H 0.481 3.309 1.357; H -0.900 2.650 0.437; H 2.694 0.489 0.401; H 2.635 1.990 1.365; H 2.674 2.077 -0.419; C 1.058 -1.209 2.272; N 0.730 -1.302 0.860; C 0.872 -2.635 0.310; H 0.920 -0.176 2.625; H 2.109 -1.499 2.458; H 0.415 -1.869 2.886; H 0.206 -3.363 0.814; H 0.622 -2.632 -0.762; H 1.909 -3.005 0.417; C -2.800 -1.400 1.554; C -2.630 -0.625 0.252; C -3.893 0.121 -0.156; O -1.577 0.331 0.397; H -3.040 -0.707 2.376; H -1.871 -1.931 1.811; H -3.613 -2.139 1.468; H -2.364 -1.338 -0.554; H -4.734 -0.577 -0.295; H -4.168 0.850 0.623; H -3.730 0.666 -1.098", "run_times": ["ωB97X-D3(BJ) relaxations of a neutral species, with its vibrations, and its single points in four functionals and with spin–orbit coupling, and its ions at that structure, its Hartree–Fock orbitals and its dipole in small fields, in PySCF (30 atoms): 1,990 s on 16 vCPUs (AMD EPYC).", "ωB97X-D3(BJ) single points of a neutral and its cation, with the neutral's Hartree–Fock orbitals and G0W0 levels, in PySCF (30 atoms): 434 s on 16 vCPUs (AMD EPYC)."]}